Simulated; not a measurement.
{"formula": "AgCl", "space_group": "Fm-3m", "property": "the electronic and static permittivities, Born charges and optical vibrations at Γ", "method": {"name": "the dielectric response, starting from the crystal as relaxed in r²SCAN+D4", "program": "our DFT code", "run_in": "r²SCAN+D4", "as_run": ["Our DFT code calculated the response to a field by perturbation theory in r²SCAN, and the vibrations at Γ from displacements in r²SCAN+D4, for the relaxed crystal."], "by_quantity": ["birefringence: r²SCAN, of the electrons alone, at long wavelengths; in size", "electronic permittivity: r²SCAN", "refractive index: r²SCAN, of the electrons alone, at long wavelengths"], "in_general": "Perturbation theory gives the electronic permittivity and, except in most magnets, the Born charges. Where it can't take the ground state's functional, another stands in. Harmonic vibrations give the ions' part. Against measurements, r²SCAN's electronic permittivity was typically 5% off (HSE06's 2%), at worst 31% high or 66% low, and the top frequency 3%. Across 120 crystals, r²SCAN's static permittivity was typically 4% off below 20, and 21% above. Our DFT code gives the electrons' response and force constants. A repeat uses VASP. Our own scripts take slopes where runs give only forces or Berry phases, impose symmetry and sum rules, find the modes, and apply Gonze and Lee's formulas."}, "notes": ["Our DFT code calculated the response to a field by perturbation theory in r²SCAN, and the vibrations at Γ from displacements in r²SCAN+D4, for the relaxed crystal."], "values": {"electronic_permittivity": "4.57 (in r²SCAN)", "static_permittivity": 10.3, "refractive_index": "2.139 (in r²SCAN)", "birefringence": "0 (in r²SCAN)", "lowest_optical_vibration_at_Γ_in_cm⁻¹": 122, "highest_vibration_at_Γ_without_the_longitudinal_shift_in_cm⁻¹": 122, "highest_vibration_at_Γ_with_the_longitudinal_shift_in_cm⁻¹": 184}, "structure": {"cell": {"a": 5.515}, "sites": [["Ag", "4a", 0, 0, 0], ["Cl", "4b", 0.5, 0.5, 0.5]], "relaxed_in": "r²SCAN+D4", "starting_structure": "a measured one from the Crystallography Open Database"}, "notes_on_the_results": {"notes": ["Electronic permittivity ε∞, with the ions held: 4.57. Well below the gap and above the vibrations, the mean gives a refractive index of 2.139.", "Born charges in e, as means over directions: Ag +1.40, Cl −1.40.", "Static permittivity, with the ions free and the cell held: 10.3. The ions' part comes from the vibration at 122 cm⁻¹, whose kinetic energy is 75% Cl and 25% Ag.", "Optical vibrations at Γ, without the longitudinal shift, in cm⁻¹: 122* (×3). Those marked * are infrared-active. With the field that a long polar wave brings, the highest frequency in any direction is 184 cm⁻¹."]}, "run_times": {"this_calculation": ["Our DFT code, r²SCAN+D4 finite-difference Γ-point phonons with their ground state (2 atoms, 6×6×6 k-mesh): 3 s on 4 vCPUs (Intel Xeon).", "Our DFT code, r²SCAN DFPT permittivity and Born charges with their ground state (2 atoms, 6×6×6 k-mesh, 6×6×6 k-mesh for the field's response in a reduced basis): 2.1 min on 4 vCPUs (Intel Xeon).", "Together these used 8.8 vCPU-minutes."]}}